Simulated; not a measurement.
{"formula": "Bi2CoMnO6", "space_group": "C2/c", "property": "electric field gradients and quadrupole couplings", "method": {"name": "r²SCAN+U (U = 2.3 eV on Co and 1.7 eV on Mn)", "program": "dft", "known_error": "In our tests on 74 crystals, none a known magnet or with a U, 83 quadrupole couplings lay typically 10% from the measured ones, but small ones can be far off, and in four salts with nearly degenerate d orbitals Fe's Mössbauer splittings were mostly 1.6 to 3 times too large."}, "notes": ["The gradients are for atoms at rest. Vzz is the tensor's principal value of largest size. A coupling is the size of eQVzz/h, for the isotope's tabulated quadrupole moment Q (Stone, IAEA, INDC(NDS)-0833, 2021, and for Bi arXiv:2503.19488). A site's number counts its element's sites in the structure's order. The gradients are calculated with harder PAW data than usual, which can change the gradients at elements other than Bi by about a tenth.", "Spin–orbit coupling is left out, which can move the gradients at and beside Bi. In our tests it moved some heavy elements' by next to nothing, and Bi's in Bi₂Se₃ by over half.", "The gradients are those of the magnetic state, whose order, uneven filling of the orbitals or slight distortion can give a site a gradient or an asymmetry that the structure's symmetry forbids. Where it makes a site's atoms differ, the largest is given. An NQR line leaves out the hyperfine field of that order, which would split it.", "The remaining notes are on the crystal's structure and ground state.", "In our tests on oxides, the gap in r²SCAN with a U missed measured ones by 0.5 eV on average, and was about as often too wide as too narrow.", "r²SCAN+U can choose the wrong magnetic order, or give one to a crystal that really has none."], "caution": "Some of these results are doubtful; see the notes after them.", "values": {"sites": {"Bi": {"Vzz_1e21_V_per_m2": -32.2, "asymmetry": 0.25, "Vzz_axis": "at 41° to its shortest bond (to O)", "isotope": "209Bi", "quadrupole_coupling_size_MHz": 329, "highest_NQR_line_MHz": 54.5}, "Co": {"Vzz_1e21_V_per_m2": 9.84, "asymmetry": 0.29, "isotope": "59Co", "quadrupole_coupling_size_MHz": 100.0, "highest_NQR_line_MHz": 21.2}, "Mn": {"Vzz_1e21_V_per_m2": -1.87, "asymmetry": 0.77, "isotope": "55Mn", "quadrupole_coupling_size_MHz": 14.9, "highest_NQR_line_MHz": 4.1}, "O1": {"Vzz_1e21_V_per_m2": 4.8, "asymmetry": 0.78, "isotope": "17O", "quadrupole_coupling_size_MHz": 2.97, "highest_NQR_line_MHz": 0.815}, "O2": {"Vzz_1e21_V_per_m2": 5.37, "asymmetry": 0.69, "isotope": "17O", "quadrupole_coupling_size_MHz": 3.32, "highest_NQR_line_MHz": 0.924}, "O3": {"Vzz_1e21_V_per_m2": -5.48, "asymmetry": 0.81, "isotope": "17O", "quadrupole_coupling_size_MHz": 3.39, "highest_NQR_line_MHz": 0.927}}}, "structure": {"cell": {"a": 9.548, "b": 5.445, "c": 9.645, "beta": 107.98}, "sites": [["Bi", "8f", 0.1328, 0.2183, 0.6251], ["Co", "4e", 0, 0.2428, 0.25], ["Mn", "4c", 0.25, 0.25, 0], ["O", "8f", 0.0921, 0.1922, 0.0808], ["O", "8f", 0.1522, 0.0412, 0.8413], ["O", "8f", 0.1617, 0.4628, 0.3879]], "relaxed_in": "r²SCAN+U (U = 2.3 eV on Co and 1.7 eV on Mn)", "starting_structure": "a calculated one from the Materials Project"}, "ground_state": {"method": "r²SCAN+U", "program": "dft", "energy_above_hull_meV_per_atom": 22, "magnetic_order": "ferromagnetic"}, "notes_on_the_results": {"notes": ["By Löwdin's projections, Bi's p orbital along the axis of Vzz holds 0.60 electrons, and the two across it 0.53 each on average. These counts move charge from anions to cations, so they compare only between sites with like neighbours, and to about 0.03 electron. In our tests an imbalance of under 0.2 electron followed the gradient poorly.", "Where the asymmetry is near 1, Vzz's sign and axis say little.", "The remaining notes are on the crystal's structure and ground state.", "The crystal's relaxation began in space group C2 with 20 atoms in the primitive cell, and ended within 0.03 Å of the higher symmetry of space group C2/c.", "The electrons with a U may settle in several states, and this is the lowest that a search found in this cell."]}, "run_times": {"this_property": ["r²SCAN+U single point with electric field gradients (20 atoms, 192 k-points, spin-polarised, 800 eV cutoff): 64 s on 16 vCPUs (AMD EPYC).", "r²SCAN+U single point (20 atoms, 192 k-points, spin-polarised): 46 s on 16 vCPUs (AMD EPYC).", "Together these used 29 vCPU-minutes."]}}